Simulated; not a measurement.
{"title": "The residual resistivity of PtAl (B20) with Al on sites of Pt, 6.2 for each 100 of all its sites, which is 12% of its Pt sites", "composition, at.%": {"Al": 56.2, "Pt": 43.8}, "the perfect crystal": "PtAl (B20), P2_13 (198)", "series": ["The residual resistivity of PtAl (B20) with Al on sites of Pt", "The residual resistivity of PtAl (B20) with defects, about 6 for each 100 of all the crystal's sites", "The residual resistivity of aluminides with Al on sites of the other element, about 6 for each 100 of all the crystal's sites"], "method": "The Kubo–Greenwood formula, summed by our own script on the levels and velocities of plane-wave PAW DFT in VASP 6.6.1, in r²SCAN, PBEsol and LDA, all on structures that PBEsol relaxed at 400 eV on 2×2×2 k-points. Each method has one self-consistent run on each cell, on 8 other inequivalent k-points, at 400 eV, with a Gaussian smearing of 0.1 eV and the PBE PAW datasets Al and Pt. The runs have no spin, and no moments were tried. A periodic cell conducts perfectly by itself, so each one's conductivity, as a mean over directions, was summed with an added scattering rate η of 0.1 to 0.5 eV (a Lorentzian's half width), and fitted to 1/(ρ + aη) + cη. The result is the cells' mean ρ, and the extrapolation is our own. The atoms are at rest, so it leaves out phonons, as well as grain boundaries, surfaces, spin–orbit coupling and localisation beyond the cell.", "structures found by": "Three supercells of different shapes each had 96 Al and 96 Pt sites. In each, 12 random Pt atoms were replaced by Al. Each cell was shaken and relaxed on the learned potential PET-MAD, and PBEsol then relaxed its atoms and its cell. The disorder is frozen in, and wasn't annealed. We didn't calculate whether the crystal would hold so much, or would hold it in this form, so a real film may instead have other defects, clusters or a second phase.", "our tests": "We compared about 680 of our results with about 3 defects for each 100 sites, in PBEsol, with the dilute limit by another method and program, which they needn't match exactly. In hosts with ample carriers, about 530 defects with no spin gave a median of 0.99 times that limit, with four fifths between 0.78 and 1.22 times, and all between 0.3 and 2.5. Another 70 weak scatterers, whose limit is under 5 µΩ·cm, gave 0.8 to 2.3 times, and 34 that were run with spin 0.2 to 1.9. In semimetals and other hosts with few carriers, 46 gave 0.1 to 3.3 times. That leaves out the cases that we call unresolved and ten whose guests lay in another place, and no larger amount was compared. The functionals share these errors, so their spread is no bound on them.", "lab check": "This method narrowly passed its lab check on crystals. r²SCAN (or PBEsol, for three with moments) was off by a factor of 1.32 on average, where our limit for passing is 1.35, against the measured residual resistivities of 21 crystals with 2 to 26% of vacancies or solutes. It gave 0.6 to 1.3 times the measured value, but 3.5 times for one nitride whose perfect crystal is unstable. It put in the right order all ten pairs that differ only in amount, and whose measured values differ by over 20%. None had interstitials or exchanged atoms, and none was of NiAl, TiN, Ru, Mo, Rh or Ir.", "doubts": ["The perfect crystal should give zero, but gives 13 µΩ·cm in r²SCAN, 15 µΩ·cm in PBEsol and 14 µΩ·cm in LDA, as the fit can take low transitions between a crystal's own bands for scattering. This value may be too high by about as much.", "Some of these results are doubtful; see the notes after them."], "results": {"r²SCAN": {"the residual resistivity, in µΩ·cm": 130, "the same from each cell alone, µΩ·cm": [99.1, 151, 140], "the same from η of 0.2 to 0.6 eV, µΩ·cm": 137, "the same for the perfect crystal, which should give zero, µΩ·cm": 12.7, "states at the Fermi level, per eV and atom": 0.23}, "PBEsol": {"the residual resistivity, in µΩ·cm": 124, "the same from each cell alone, µΩ·cm": [96.5, 142, 134], "the same from η of 0.2 to 0.6 eV, µΩ·cm": 132, "the same for the perfect crystal, which should give zero, µΩ·cm": 14.5, "states at the Fermi level, per eV and atom": 0.25, "the perfect crystal's states there": 0.12}, "LDA": {"the residual resistivity, in µΩ·cm": 122, "the same from each cell alone, µΩ·cm": [95.3, 140, 132], "the same from η of 0.2 to 0.6 eV, µΩ·cm": 130, "the same for the perfect crystal, which should give zero, µΩ·cm": 14.5, "states at the Fermi level, per eV and atom": 0.25, "the perfect crystal's states there": 0.12}}, "the methods' range, as % of their mean": 6, "the resistivity over the number of defects for each 100 of all the sites, µΩ·cm": {"r²SCAN": 21, "PBEsol": 20, "LDA": 20}, "each element's rough share of the states at the Fermi level within the atoms' spheres, in r²SCAN, %": {"Al": 17, "Pt": 83}, "the relaxed cells, in PBEsol": {"density, g/cm³": 11.4, "the perfect crystal's density, g/cm³": 12.8, "swelling over the perfect crystal with as many sites, % by volume (unsure by 0.5 points or more)": 1.9, "the largest principal strain of any cell against the perfect crystal, at equal volumes, % (unsure by up to 2 points)": 0.5, "rms move of the atoms from their sites, Å": 0.16, "shortest and typical distance from an atom of the first element to the nearest of the second, Å": {"Pt–Pt": [2.86, 2.97], "Pt–Al": [2.48, 2.53], "Al–Al": [2.62, 2.76]}}, "the first cell": {"vectors, Å": [[-0.024, -9.79, -9.787], [0.006, -9.84, 9.837], [-14.662, -0.014, -0.023]], "atoms, Å": [["Al", -5.65, -10.61, 4.14], ["Al", -6.57, -13.94, 1.67], ["Al", -7.96, -11.56, 0.7], ["Al", -8.92, -13.06, 3.21], ["Al", -5.45, -5.8, -0.69], ["Al", -6.62, -9.02, -3.19], ["Al", -8.16, -6.6, -4.27], ["Al", -9.09, -8.27, -1.82], ["Al", -8.07, -5.68, -1.73], ["Al", -5.65, -5.72, 4.2], ["Al", -6.44, -9.08, 1.73], ["Al", -8.09, -6.54, 0.93], ["Al", -9.04, -8.1, 3.38], ["Al", -9.13, -9.05, 0.82], ["Al", -5.59, -15.34, -0.76], ["Al", -6.53, -9.15, 6.5], ["Al", -8.07, -6.62, 5.74], ["Al", -9.17, -17.88, -1.67], ["Al", -6.63, -17.84, -0.72], ["Al", -5.65, -10.61, 9.0], ["Al", -6.66, -4.12, -3.38], ["Al", -8.13, -11.48, 5.61], ["Al", -9.07, -3.0, -1.86], ["Al", -6.55, -3.27, -0.71], ["Al", -5.73, -10.52, -5.49], ["Al", -6.61, -4.34, 1.81], ["Al", -8.15, -1.63, 0.66], ["Al", -8.96, -3.28, 3.11], ["Al", -5.67, -11.53, -8.01], ["Al", -5.59, -10.51, -0.73], ["Al", -6.62, -13.96, -3.19], ["Al", -8.1, -11.55, -4.15], ["Al", -9.0, -13.05, -1.7], ["Al", -5.63, -15.49, 4.14], ["Al", -6.63, -8.92, -7.99], ["Al", -8.18, -16.31, 0.8], ["Al", -9.02, -8.15, -6.63], ["Al", -0.71, -10.58, 4.25], ["Al", -1.76, -13.84, 1.74], ["Al", -3.18, -11.46, 0.78], ["Al", -4.13, -13.06, 3.26], ["Al", -0.7, -5.57, -0.74], ["Al", -1.73, -8.94, -3.41], ["Al", -3.21, -6.59, -4.16], ["Al", -4.33, -8.13, -1.72], ["Al", -1.77, -8.13, -0.71], ["Al", -0.73, -5.58, 4.03], ["Al", -1.69, -9.03, 1.92], ["Al", -3.23, -6.52, 0.85], ["Al", -4.07, -8.17, 3.25], ["Al", -0.82, -15.44, -0.71], ["Al", -1.69, -9.21, 6.69], ["Al", -3.34, -6.62, 5.65], ["Al", -4.0, -8.21, 8.09], ["Al", -0.7, -6.69, 6.58], ["Al", -0.73, -0.75, -0.74], ["Al", -1.66, -4.2, -3.18], ["Al", -3.23, -11.57, 5.73], ["Al", -4.0, -3.3, -1.75], ["Al", -0.8, -10.43, -5.81], ["Al", -1.7, -4.11, 1.7], ["Al", -3.12, -1.72, 0.71], ["Al", -4.06, -3.3, 3.27], ["Al", -0.77, -10.72, -0.61], ["Al", -1.82, -13.99, -3.24], ["Al", -3.36, -11.43, -4.2], ["Al", -4.11, -12.97, -1.7], ["Al", -0.72, -11.53, -3.21], ["Al", -0.74, -5.63, -5.46], ["Al", -1.86, -9.18, -8.15], ["Al", -3.34, -16.4, 0.73], ["Al", -4.19, -8.06, -6.64], ["Al", -0.79, -16.51, 1.83], ["Al", -10.48, -10.43, 4.23], ["Al", -11.51, -14.14, 1.68], ["Al", -13.16, -11.64, 0.88], ["Al", -14.05, -13.11, 3.26], ["Al", -11.51, -13.04, 4.25], ["Al", -10.52, -11.58, 1.73], ["Al", -10.6, -5.73, -0.63], ["Al", -11.4, -9.04, -3.28], ["Al", -12.93, -6.59, -4.09], ["Al", -13.83, -8.05, -1.75], ["Al", -10.55, -5.72, 4.12], ["Al", -11.78, -9.1, 1.71], ["Al", -12.98, -6.64, 0.74], ["Al", -13.95, -8.12, 3.19], ["Al", -10.58, -15.43, -0.77], ["Al", -11.51, -9.01, 6.6], ["Al", -12.86, -6.54, 5.58], ["Al", -13.92, -17.99, -1.56], ["Al", -10.51, -10.57, 9.06], ["Al", -11.43, -4.15, -3.03], ["Al", -13.06, -11.41, 5.75], ["Al", -13.83, -3.2, -1.67], ["Al", -10.52, -10.62, -5.71], ["Al", -11.36, -4.22, 1.64], ["Al", -12.96, -1.69, 0.76], ["Al", -13.86, -3.23, 3.19], ["Al", -10.39, -10.66, -0.81], ["Al", -11.51, -13.94, -3.18], ["Al", -12.86, -11.64, -4.31], ["Al", -13.94, -13.16, -1.6], ["Al", -12.92, -10.6, -1.71], ["Al", -10.52, -5.79, -5.68], ["Al", -11.47, -9.06, -8.13], ["Al", -12.92, -16.45, 0.78], ["Al", -13.85, -8.16, -6.46], ["Pt", -9.08, -13.83, 0.78], ["Pt", -8.24, -10.52, 2.99], ["Pt", -6.56, -13.0, 4.12], ["Pt", -5.61, -11.48, 1.69], ["Pt", -8.99, -9.14, -4.22], ["Pt", -6.84, -8.04, -0.67], ["Pt", -5.89, -6.51, -3.13], ["Pt", -8.12, -5.74, 3.34], ["Pt", -6.53, -8.16, 4.15], ["Pt", -5.6, -6.67, 1.75], ["Pt", -9.0, -9.02, 5.74], ["Pt", -8.08, -15.55, -1.61], ["Pt", -5.69, -16.52, -3.01], ["Pt", -9.18, -13.91, 5.61], ["Pt", -8.04, -10.45, 8.11], ["Pt", -5.7, -11.64, 6.69], ["Pt", -8.75, -4.15, 0.38], ["Pt", -7.98, -10.64, -6.68], ["Pt", -6.56, -13.02, -5.73], ["Pt", -9.02, -13.94, -4.1], ["Pt", -8.04, -10.6, -1.65], ["Pt", -6.52, -13.02, -0.79], ["Pt", -5.68, -11.48, -3.15], ["Pt", -8.89, -18.79, 0.74], ["Pt", -8.09, -15.49, 3.21], ["Pt", -6.58, -8.07, -5.64], ["Pt", -5.71, -16.39, 1.58], ["Pt", -4.09, -13.88, 0.78], ["Pt", -3.19, -10.64, 3.31], ["Pt", -1.71, -13.08, 4.26], ["Pt", -0.81, -11.48, 1.82], ["Pt", -4.17, -8.94, -4.16], ["Pt", -3.12, -5.9, -1.62], ["Pt", -0.75, -6.65, -3.11], ["Pt", -3.96, -9.02, 0.73], ["Pt", -3.15, -5.68, 3.26], ["Pt", -1.65, -8.03, 4.34], ["Pt", -0.78, -6.59, 1.6], ["Pt", -4.1, -9.12, 5.69], ["Pt", -3.13, -15.55, -1.75], ["Pt", -1.69, -17.87, -0.63], ["Pt", -4.12, -4.22, -4.12], ["Pt", -3.2, -10.67, 8.16], ["Pt", -1.64, -3.24, -0.78], ["Pt", -0.75, -11.56, 6.65], ["Pt", -4.35, -3.94, 0.74], ["Pt", -3.5, -10.6, -6.68], ["Pt", -1.66, -12.85, -5.51], ["Pt", -0.74, -1.7, 1.67], ["Pt", -4.23, -13.94, -4.11], ["Pt", -2.99, -10.38, -1.75], ["Pt", -1.73, -13.01, -0.88], ["Pt", -4.35, -18.92, 0.73], ["Pt", -3.12, -15.49, 3.16], ["Pt", -1.7, -8.03, -5.89], ["Pt", -14.05, -14.18, 0.88], ["Pt", -12.76, -10.89, 3.25], ["Pt", -13.92, -9.38, -3.93], ["Pt", -12.93, -5.7, -1.64], ["Pt", -11.43, -8.4, -0.74], ["Pt", -10.39, -6.55, -3.09], ["Pt", -14.09, -9.03, 0.58], ["Pt", -12.98, -5.68, 3.14], ["Pt", -11.56, -8.16, 4.11], ["Pt", -10.53, -6.85, 1.67], ["Pt", -13.97, -8.87, 5.73], ["Pt", -13.13, -15.55, -1.74], ["Pt", -11.48, -17.96, -0.72], ["Pt", -10.58, -16.33, -3.19], ["Pt", -13.72, -13.92, 5.71], ["Pt", -12.96, -10.59, 8.19], ["Pt", -11.37, -3.2, -0.7], ["Pt", -10.63, -11.47, 6.5], ["Pt", -13.84, -4.13, 0.76], ["Pt", -13.0, -10.57, -6.61], ["Pt", -11.38, -13.1, -5.76], ["Pt", -10.49, -1.69, 1.65], ["Pt", -14.02, -13.95, -4.07], ["Pt", -11.55, -12.88, -0.63], ["Pt", -10.61, -11.53, -3.21], ["Pt", -13.99, -18.75, 0.9], ["Pt", -13.01, -15.48, 3.32], ["Pt", -11.46, -8.14, -5.64], ["Pt", -10.54, -16.46, 1.68]]}, "notes_on_the_results": {"doubts": ["The perfect crystal has few or slow carriers, which so few k-points sample poorly, so with few or weak defects the value may be off severalfold."]}, "run_times": ["relaxations with the learned potential PET-MAD, and not DFT, 4 runs (192 atoms): 38 to 55 s each on 4 vCPUs (AMD EPYC).", "PBEsol relaxation, in VASP, 4 runs (192 atoms): 502 to 2,929 s each on 32 vCPUs (AMD EPYC, Intel Xeon).", "r²SCAN single point with optical matrix elements, in VASP, 6 runs (192 atoms): 1,209 to 2,272 s each on 32 vCPUs (AMD EPYC, Intel Xeon).", "PBEsol single point with optical matrix elements, in VASP, 6 runs (192 atoms): 766 to 1,386 s each on 32 vCPUs (AMD EPYC, Intel Xeon).", "LDA single point with optical matrix elements, in VASP, 6 runs (192 atoms): 755 to 1,625 s each on 32 vCPUs (AMD EPYC, Intel Xeon)."]}